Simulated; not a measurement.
{"formula": "C6PF15", "space_group": "R-3", "property": "refractive index and optical absorption", "method": {"name": "r²SCAN+rVV10 by independent particles, moved to HSE06's gap, without excitons, local fields, phonons or spin–orbit coupling", "program": "dft", "known_error": "In our tests on three crystals of molecules or rare-gas atoms the refractive index was 6 to 9% too high, partly because their relaxed cells are denser than the measured ones."}, "notes": ["The onsets rest on HSE06's gap, which is too narrow in such crystals, and leave out excitons, which lower a real edge and so take back much of that error, or reverse it. In our two tests, that gap lay 0.3 and 0.4 eV above the measured edge of absorption.", "Coordinates of k are in the reciprocal axes of the conventional cell.", "The remaining notes are on the crystal's structure and ground state.", "In a crystal of molecules, the gap in r²SCAN+rVV10 was typically 35 to 45% narrower than by G₀W₀ in our tests."], "caution": "Some of these results are doubtful; see the notes after them.", "values": {"refractive_index_at_long_wavelengths": 1.49, "electronic_permittivity": 2.22, "refractive_index_at_589_nm": 1.5, "refractive_index_at_589_nm_by_polarisation": {"across c": 1.51, "along c": 1.48}, "birefringence_at_long_wavelengths": 0.033, "birefringence_at_589_nm": 0.037, "abbe_number": 63, "onset_of_direct_absorption_at_1_per_μm_eV": 6.56, "onset_above_band_gap_eV": 0.27, "onset_of_direct_absorption_at_10_per_μm_eV": 6.59, "direct_absorption_at_589_nm_per_μm": 0, "efficiency_of_an_ideal_solar_cell_0.5_μm_thick_by_direct_absorption_percent": 0.0}, "structure": {"cell": {"a": 13.198, "c": 10.484}, "sites": [["C", "18f", 0.0057, 0.1299, 0.2267], ["C", "18f", 0.0547, 0.8175, 0.6919], ["P", "6c", 0, 0, 0.3146], ["F", "18f", 0.0025, 0.2212, 0.4185], ["F", "18f", 0.0087, 0.6136, 0.4198], ["F", "18f", 0.0433, 0.8955, 0.8901], ["F", "18f", 0.0658, 0.5014, 0.3336], ["F", "18f", 0.097, 0.8814, 0.2138]], "relaxed_in": "r²SCAN+rVV10", "starting_structure": "a measured one from the Crystallography Open Database"}, "ground_state": {"method": "r²SCAN+rVV10", "program": "dft", "energy_above_hull_meV_per_atom": 361, "magnetic_order": "none"}, "notes_on_the_results": {"notes": ["Every transition is moved up by 1.08 eV, which makes the least direct gap 6.30 eV, as in HSE06. That is also its band gap.", "The transition across r²SCAN+rVV10's least direct gap, at the zone-boundary point k = (0.5, 0.5, 0), is forbidden or nearly so: its Kane energy 2|p|²/m is under 0.01 eV. The first transition at that point whose mean Kane energy is 1 eV or more lies 0.74 eV higher.", "Some polarisation reaches 1 per μm at 6.56 eV, but from 7.13 to 7.56 eV none does, and only at 7.57 eV do they all. By axis, it is first reached at 6.56 eV across c and 7.57 eV along c. In between, the strongest absorption falls back to 0.00 per μm, at 6.84 eV.", "Up to 13 eV, the mean ε₂, smoothed by 0.1 eV, has 9 peaks, of which the lowest in energy and the most prominent are 0.91 at 6.6 eV, 1.7 at 8.0 eV, 2.4 at 9.4 eV and 2.0 at 12.0 eV.", "A weaker band lies below the main absorption, and the onset at 1 per μm may be either's.", "The remaining notes are on the crystal's structure and ground state.", "Its volume ends 7% smaller than in the measured structure from which it began. The calculation leaves out thermal and zero-point expansion."]}, "run_times": {"this_property": ["HSE06 single point with band energies (44 atoms, 3×3×3 k-mesh, bands at 4 k-points): 81 s on 16 vCPUs (Intel Xeon).", "r²SCAN+rVV10 single point with independent-particle optics (44 atoms, 54 k-points, 253 bands, k·p interpolation between the k-points): 58 s on 16 vCPUs (Intel Xeon).", "r²SCAN+rVV10 single point with independent-particle optics (44 atoms, 54 k-points, 1 k-point for the optics, 77 empty bands): 32 s on 16 vCPUs (Intel Xeon).", "Together these used 46 vCPU-minutes."]}}